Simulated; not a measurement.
{"formula": "RuPd3As2", "space_group": "Ibam", "property": "Bader charges", "method": {"name": "r²SCAN, with Bader's analysis of the density", "program": "our DFT code", "known_error": "In our tests on over 100 crystals, our DFT code's and VASP's mean charges of an element differed by 0.01 e in the median, and by about 0.3 e at most, in perchlorates, where our DFT code's match a calculation with all the electrons."}, "notes": ["Sites are numbered by element in the order of the structure's list, and are given only where an element's atoms differ by 0.05 e or more.", "A Bader charge is not an oxidation state: in a salt it's usually smaller, and in an alloy it also counts how the atoms share the space.", "Our own script averages the atoms' charges, and gives any maximum of the density on a bond between two like atoms of a non-metal or metalloid to those atoms.", "Electrons between the atoms, as in an electride, count as an atom's unless the density has a maximum there."], "values": {"mean_charges_e": {"Ru": -0.02, "Pd": -0.04, "As": 0.07}, "charges_of_unlike_sites_e": {"Pd1": -0.12, "Pd2": 0.0}, "mean_basin_volumes_Å3": {"Ru": 14.4, "Pd": 16.8, "As": 15.2}}, "structure": {"cell": {"a": 5.508, "b": 12.372, "c": 5.598}, "sites": [["Ru", "4a", 0, 0, 0.25], ["Pd", "4b", 0.5, 0, 0.25], ["Pd", "8j", 0.2466, 0.1842, 0], ["As", "8j", 0.2243, 0.8778, 0]], "relaxed_in": "r²SCAN", "starting_structure": "a calculated one from the Alexandria database"}, "ground_state": {"method": "r²SCAN", "program": "our DFT code", "energy_above_hull_meV_per_atom": 0, "magnetic_order": "none"}, "run_times": {"this_property": ["Our DFT code, r²SCAN single point with Bader charges (12 atoms, 480 k-points): 14 s on 16 vCPUs (AMD EPYC)."]}}